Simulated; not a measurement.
{"formula": "MnCoIrSi", "space_group": "F-43m", "property": "Raman spectrum", "method": {"name": "harmonic modes at Γ, from force constants by displacements in r²SCAN", "program": "The DFT code, with our own scripts for the modes and their symmetries", "known_error": "In our tests on 8 metals, half of 23 measured Raman lines were met within 2.1%, but three were 13 to 15% off."}, "notes": ["Only a few kinds of bond are examined in naming a mode's motion, so it may also stretch others.", "The lines' areas aren't calculated.", "Scattering by magnons is left out.", "The k-points can move a metal's low modes far: in our tests a denser mesh raised one by half in one metal, and made a large imaginary one real in another.", "The values leave out spin–orbit coupling.", "The remaining notes are on the crystal's structure and ground state.", "r²SCAN can give a metal moments that are too large, or that the real one lacks, and can choose the wrong order."], "caution": "Some of these results are doubtful; see the notes after them.", "structure": {"cell": {"a": 5.826}, "sites": [["Mn", "4a", 0, 0, 0], ["Co", "4c", 0.25, 0.25, 0.25], ["Ir", "4d", 0.75, 0.75, 0.75], ["Si", "4b", 0.5, 0.5, 0.5]], "relaxed_in": "r²SCAN", "starting_structure": "a calculated one from the Open Quantum Materials Database"}, "values": {"lines_allowed_by_symmetry": 3, "strongest_line_cm-1": null, "strongest_line_percent_of_area": null, "strongest_line_efficiency_1e-9_per_cm_per_sr": null, "total_efficiency_1e-9_per_cm_per_sr": null, "lines": [{"frequency_cm-1": 207, "symmetry": "T2", "kinetic_energy_and_motion": "Co 58%, Ir 35%"}, {"frequency_cm-1": 278, "symmetry": "T2", "kinetic_energy_and_motion": "Mn 57%, Co 24%"}, {"frequency_cm-1": 288, "symmetry": "T2", "kinetic_energy_and_motion": "Si 78%, Mn 21%; stretches Ir–Si and Co–Si"}], "optical_modes_by_where_symmetry_allows_them": {"Raman and infrared": "3T2"}}, "ground_state": {"method": "r²SCAN", "program": "dft", "energy_above_hull_meV_per_atom": 0, "magnetic_order": "ferromagnetic"}, "notes_on_the_results": {"notes": ["In r²SCAN the crystal has no gap, so any laser would be in resonance.", "A separate calculation of its harmonic spectrum, by frozen waves, found no imaginary mode at its own wavevectors."]}, "run_times": {"this_property": ["r²SCAN finite-difference Γ-point phonons with their ground state (4 atoms, 16×16×16 k-mesh, spin-polarised): 77 s on 16 vCPUs (AMD EPYC)."]}}